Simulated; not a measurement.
{"formula": "Pd8Sb3", "space_group": "R-3c", "property": "orbital make-up of the electronic states", "method": {"name": "r²SCAN, with Löwdin's projections of the states", "program": "our DFT code", "known_error": "In our tests on 61 crystals, our DFT code and VASP agreed within 0.05 eV on a centre and 1 point on a share nine times in ten, but another choice of orbitals often changes a share by 10 to 60% of itself, and typically moves a centre by 0.1 eV, or by 0.3 for an early metal's d and 0.7 for a metal's p."}, "notes": ["Our DFT code projects the states on free atoms' orbitals, made orthogonal by Löwdin's method, and our own script averages over energy, so counts and shares are approximate.", "A shell's centre is the mean energy of the middle 80% of its filled states, over all its element's atoms, and its marks are the means around their 10% and 90% points. Its count includes its share of the bonds, so a formally empty shell has one too.", "Energies are from the Fermi level, and states are counted down to −12 eV, or −17 for Sb 5s and Sb 5p. A shell may have gaps between its marks, so its centre is a mean and needn't be a level. Weight in a distant band can pull a mark far out, and the centre too.", "Densities of states are of both spins, and are converged to about 5%, except beside narrow peaks and in dips. Those at the Fermi level are averaged over about 0.1 eV, so beside a steep edge they take in its tail.", "The rest of the states lies in shells that aren't named, such as most elements' outer s, or in no orbital, as between the atoms. Most metals' empty p shells aren't projected on, so their neighbours' counts and shares take in part of that weight.", "These states are calculated without spin–orbit coupling, which would split Sb 5p."], "values": {"filled_shells": {"Pd 4d": {"electrons_per_atom": 9.4, "centre_eV": -3.01, "lower_mark_eV": -5.1, "upper_mark_eV": -1.3}, "Sb 5s": {"electrons_per_atom": 1.5, "centre_eV": -10.43, "lower_mark_eV": -11.4, "upper_mark_eV": -3.6}, "Sb 5p": {"electrons_per_atom": 3.3, "centre_eV": -4.53, "lower_mark_eV": -6.4, "upper_mark_eV": -0.8}}, "states_at_the_fermi_level_per_eV_per_atom": 0.35, "mean_states_per_eV_per_atom_in_ranges_from_the_fermi_level": {"−1.5 to 0 eV": 0.69, "−0.3 to 0 eV": 0.34, "0 to 0.3 eV": 0.33, "0 to 1.5 eV": 0.33}, "shares_at_the_fermi_level_percent": {"Pd 4d": 51, "Sb 5p": 32, "Sb 5s": 4, "the rest": 12}, "states_at_the_fermi_level_per_eV_per_atom_of_its_element": {"Pd 4d": 0.25, "Sb 5s": 0.057, "Sb 5p": 0.41}}, "structure": {"cell": {"a": 7.664, "c": 43.42}, "sites": [["Pd", "12c", 0, 0, 0.0614], ["Pd", "12c", 0, 0, 0.2184], ["Pd", "36f", 0.0025, 0.2595, 0.1145], ["Pd", "36f", 0.0062, 0.3621, 0.8508], ["Sb", "6b", 0, 0, 0], ["Sb", "12c", 0, 0, 0.1574], ["Sb", "18e", 0.3181, 0, 0.25]], "relaxed_in": "r²SCAN", "starting_structure": "a measured one from the Crystallography Open Database"}, "ground_state": {"method": "r²SCAN", "program": "our DFT code", "energy_above_hull_meV_per_atom": 0, "magnetic_order": "none"}, "notes_on_the_results": {"notes": ["Within 1.5 eV of the Fermi level the density of states, per eV and atom and averaged over about 0.1 eV, is highest (1.72) at the lower end of that range. Within 1.5 eV of the Fermi level it is lowest (0.21) at +0.60 eV."]}, "run_times": {"this_property": ["Our DFT code, r²SCAN single point with density of states (44 atoms, 6×6×6 k-mesh, 10×10×10 k-mesh for the density of states): 10 min on 16 vCPUs (AMD EPYC)."]}}